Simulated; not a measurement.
{"formula": "SrMg3Pt2", "space_group": "C2/m", "property": "electric field gradients and quadrupole couplings", "method": {"name": "r²SCAN", "program": "dft", "known_error": "These runs use's own PAW data, which differ from the ground state's."}, "notes": ["The gradients are for atoms at rest. Vzz is the tensor's principal value of largest size. A coupling is the size of eQVzz/h, for the isotope's tabulated quadrupole moment Q (Stone, IAEA, INDC(NDS)-0833, 2021). A site's number counts its element's sites in the structure's order.", "Spin–orbit coupling is left out, which can move the gradients at and beside Pt. In our tests it moved some heavy elements' by next to nothing, and Bi's in Bi₂Se₃ by over half."], "caution": "Some of these results are doubtful; see the notes after them.", "values": {"sites": {"Sr1": {"Vzz_1e21_V_per_m2": 2.39, "asymmetry": 0.82, "isotope": "87Sr", "quadrupole_coupling_size_MHz": 17.6, "highest_NQR_line_MHz": 2.77}, "Sr2": {"Vzz_1e21_V_per_m2": -2.1, "asymmetry": 0.1, "isotope": "87Sr", "quadrupole_coupling_size_MHz": 15.5, "highest_NQR_line_MHz": 2.58}, "Mg1": {"Vzz_1e21_V_per_m2": -2.83, "asymmetry": 0.66, "isotope": "25Mg", "quadrupole_coupling_size_MHz": 13.6, "highest_NQR_line_MHz": 3.81}, "Mg2": {"Vzz_1e21_V_per_m2": 2.54, "asymmetry": 0.57, "isotope": "25Mg", "quadrupole_coupling_size_MHz": 12.2, "highest_NQR_line_MHz": 3.47}, "Mg3": {"Vzz_1e21_V_per_m2": -1.05, "asymmetry": 0.02, "isotope": "25Mg", "quadrupole_coupling_size_MHz": 5.04, "highest_NQR_line_MHz": 1.51}, "Mg4": {"Vzz_1e21_V_per_m2": 0.76, "asymmetry": 0.6, "isotope": "25Mg", "quadrupole_coupling_size_MHz": 3.68, "highest_NQR_line_MHz": 1.04}, "Mg5": {"Vzz_1e21_V_per_m2": 1.24, "asymmetry": 0.87, "isotope": "25Mg", "quadrupole_coupling_size_MHz": 5.98, "highest_NQR_line_MHz": 1.62}, "Pt1": {"Vzz_1e21_V_per_m2": 6.12, "asymmetry": 0.76, "Vzz_axis": "at 78° to its shortest bond (to Mg)"}, "Pt2": {"Vzz_1e21_V_per_m2": -10.0, "asymmetry": 0.22, "Vzz_axis": "towards a neighbouring Mg"}, "Pt3": {"Vzz_1e21_V_per_m2": -15.5, "asymmetry": 0.1, "Vzz_axis": "towards a neighbouring Mg"}}}, "structure": {"cell": {"a": 17.615, "b": 4.27, "c": 10.771, "beta": 105.88}, "sites": [["Sr", "2a", 0, 0, 0], ["Sr", "4i", 0.1565, 0, 0.7074], ["Mg", "2d", 0, 0.5, 0.5], ["Mg", "4i", 0.0475, 0, 0.3381], ["Mg", "4i", 0.2178, 0, 0.3993], ["Mg", "4i", 0.323, 0, 0.0306], ["Mg", "4i", 0.3727, 0, 0.7892], ["Pt", "4i", 0.1962, 0, 0.1373], ["Pt", "4i", 0.3635, 0, 0.5447], ["Pt", "4i", 0.4693, 0, 0.2207]], "relaxed_in": "r²SCAN", "starting_structure": "a calculated one from the Alexandria database"}, "ground_state": {"method": "r²SCAN", "program": "dft", "energy_above_hull_meV_per_atom": 37, "magnetic_order": "none"}, "notes_on_the_results": {"notes": ["By Löwdin's projections in the DFT code, Pt1's d orbitals hold 9.48 electrons, and dxy + dx²−y² − (dxz + dyz)/2 − dz² is 0.00, with z along the axis of Vzz; Pt2's d orbitals hold 9.50 electrons, and dxy + dx²−y² − (dxz + dyz)/2 − dz² is 0.00, with z along the axis of Vzz; Pt3's d orbitals hold 9.41 electrons, and dxy + dx²−y² − (dxz + dyz)/2 − dz² is 0.00, with z along the axis of Vzz. These counts move charge from anions to cations, so they compare only between sites with like neighbours, and to about 0.03 electron. A positive imbalance makes Vzz more positive, but uneven p orbitals, which aren't counted, often outweigh it.", "The gradient at Pt1, Pt2 and Pt3 is what is left of large parts that cancel.", "At Sr1, Sr2, Mg1, Mg2, Mg3, Mg4 and Mg5, a coarser mesh of k-points may change the gradient by up to a quarter, or by 0.04 × 10²¹ V/m² where it is small.", "We haven't compared a gradient at Pt1, Pt2 and Pt3 with measurement, so the known error doesn't cover it.", "Where the asymmetry is near 1, Vzz's sign and axis say little."]}, "run_times": {"this_property": ["r²SCAN single point with electric field gradients (18 atoms, 480 k-points): 77 s on 16 vCPUs (Intel Xeon).", "r²SCAN single point with electric field gradients on a coarser k-mesh as a check (18 atoms, 240 k-points): 2.9 min on 4 vCPUs (Intel Xeon).", "r²SCAN single point (18 atoms, 240 k-points): 22 s on 16 vCPUs (AMD EPYC).", "Together these used 38 vCPU-minutes."]}}